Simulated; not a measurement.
{"material": "amorphous In₃₀Al₂₈Sn₂₄Zn₁₈ oxide", "family": "amorphous oxide semiconductors", "design": {"base": "In", "second": "Zn", "second_percent": 18, "third": "Al", "third_percent": 28, "fourth": "Sn", "fourth_percent": 24}, "nominal_atomic_percent": {"Al": 11.07, "In": 11.86, "O": 60.47, "Sn": 9.49, "Zn": 7.11}, "method": "One cell of this glass, which learned potentials quenched from the melt and DFT then relaxed. One cell's values scatter about the glass's. Springs kept the hot anions from pairing. So fast a quench leaves more disorder than a real glass has, and the composition may really crystallise or unmix. VASP then calculated the cells in r²SCAN+rVV10 at one k-point, without spin. A cell counts as relaxed if no force is over 0.15 eV/Å. A learned potential proposes how the ions follow a strain or a field, and directions in which it slides are pinned. That can leave one cell's modulus a fifth too high. The moduli are Voigt's averages, an upper bound. Neighbours are counted within 1.32 times the cation's usual distance to its three nearest anions, and their means are over the cations. The mean bond length averages each kind of bond's median. The formation energy is from the elements' crystals and molecules, whose runs had their own cutoff and k-meshes, with no correction. The electrons' responses are plain r²SCAN's. ε∞ is from our DFT code, by perturbation theory on a 3×3×3 mesh, with the cells as VASP had relaxed them. The ions' part of κ is VASP's, with Born charges from a finite field at one k-point. The spectrum is VASP's, of independent electrons on a 3×3×3 mesh, with the empty bands raised by HSE06's shift. Tauc's line is fitted where α is 30,000 to 200,000 per cm, and no gap is given where it ends well below the cells' lowest transitions. The index is at 633 nm, from our DFT code's ε∞, with that spectrum's dispersion.", "check_against_measurements": {"summary": "Against measurements on dense films and bulk glasses of oxides and oxynitrides, this method's mean error, and its root-mean-square error in a change, were: density 1% low and 5% (45 cases); Young's modulus 18% low and 21% (29 cases); index 1% high and 3% (34 cases); dielectric constant κ 3% low and 37% (76 cases); Tauc gap 13% low and 23% (31 cases, and 1 with no value). Over amorphous materials of all sorts, they were 1% high and 2% for 50 bond lengths, and 1% high and 13% for 53 coordination numbers. No formation energy or thermal conductivity was compared. Those cases had ε∞ from VASP's finite field at one k-point, so the index and κ with our DFT code's ε∞ haven't been compared with measurements.", "properties": {"density": {"bar": "met", "least_change_taken_as_resolved": "12%"}, "Young's modulus": {"bar": "missed, with an error in a change of 21% (23% among films), against a bar of 11% and 64% for predicting no change", "least_change_taken_as_resolved": "26%"}, "refractive index": {"bar": "missed, with an error in a change of 4.1% among films, against a bar of 3.5% and 19% for predicting no change", "least_change_taken_as_resolved": "7%"}, "dielectric constant κ": {"bar": "missed, with an error in a change of 37% (45% among films), against a bar of 15% and 90% for predicting no change", "least_change_taken_as_resolved": "57%"}, "mean bond length": {"bar": "missed, with an error in a change of 2.7% among films, against a bar of 2% and 22% for predicting no change", "least_change_taken_as_resolved": "4%"}, "mean coordination number": {"bar": "missed, with an error in a change of 13% (15% among films), against a bar of 10% and 69% for predicting no change", "least_change_taken_as_resolved": "17%"}}}, "atoms_in_the_cell": {"Al": 10, "In": 12, "O": 60, "Sn": 10, "Zn": 7}, "density_g_per_cm3": 5.792, "youngs_modulus_gpa": 109.34, "mean_coordination": 5.128, "mean_bond_length_angstrom": 2.032, "formation_energy_ev_per_atom": -2.095, "static_dielectric_constant": 15.048, "refractive_index": 2.036, "bulk_modulus_gpa": 105.057, "shear_modulus_gpa": 41.212, "electronic_dielectric_constant": 3.967, "hse06_gap_between_levels_at_gamma_ev": 2.513, "failures": [], "structure_from_the_learned_potential": {"cubic_cell_side_angstrom": 10.706, "positions_angstrom": {"Al": [[9.644, 8.443, 7.539], [3.64, 7.518, 0.897], [4.535, 7.472, 8.677], [10.242, 8.636, 0.084], [3.54, 10.311, 3.604], [2.937, 4.996, 4.342], [0.197, 6.033, 8.986], [1.305, 8.699, 2.693], [3.15, 5.224, 9.335], [2.085, 7.066, 6.867]], "In": [[8.572, 7.509, 2.47], [0.187, 0.267, 8.596], [6.512, 9.397, 0.591], [0.446, 2.671, 4.626], [8.848, 10.64, 3.31], [10.663, 6.594, 4.948], [1.569, 3.277, 7.268], [6.033, 4.833, 1.193], [8.882, 4.217, 2.577], [6.648, 5.187, 5.074], [3.026, 3.394, 1.292], [0.871, 5.8, 1.418]], "O": [[4.523, 4.394, 10.373], [10.462, 8.65, 1.873], [4.604, 5.824, 8.104], [3.306, 3.667, 8.305], [0.742, 1.576, 6.358], [8.405, 8.132, 0.378], [2.097, 6.221, 5.305], [4.807, 3.49, 2.294], [6.669, 8.429, 2.464], [7.275, 5.619, 2.836], [6.261, 2.982, 4.67], [3.42, 6.992, 9.981], [4.808, 6.494, 1.653], [9.845, 10.082, 6.707], [3.521, 8.074, 7.319], [9.483, 1.732, 9.763], [8.593, 2.604, 7.12], [8.78, 8.711, 4.252], [9.297, 6.497, 8.269], [1.875, 4.572, 10.559], [2.18, 7.45, 1.839], [6.339, 7.369, 5.1], [9.169, 2.773, 3.996], [1.057, 10.08, 10.57], [5.653, 9.853, 6.692], [4.637, 5.537, 4.341], [9.46, 0.357, 1.451], [7.893, 8.497, 7.25], [3.769, 1.606, 0.238], [7.144, 5.29, 10.139], [0.177, 4.345, 6.051], [6.813, 0.442, 1.884], [7.129, 0.142, 9.765], [6.003, 2.54, 8.832], [2.784, 10.555, 5.162], [6.028, 8.107, 9.388], [2.269, 10.247, 2.305], [0.911, 8.59, 4.388], [8.744, 5.634, 5.394], [4.002, 1.434, 6.971], [3.916, 10.549, 9.046], [4.313, 9.171, 0.785], [0.162, 0.6, 3.898], [7.381, 3.031, 1.562], [1.446, 1.939, 9.064], [7.03, 4.827, 7.154], [7.428, 0.319, 4.772], [9.883, 9.166, 9.133], [0.35, 7.576, 6.806], [10.1, 6.066, 2.977], [1.82, 5.923, 8.211], [4.011, 8.691, 3.72], [0.217, 6.977, 10.454], [2.129, 4.702, 2.779], [1.681, 9.963, 7.431], [10.497, 4.274, 8.714], [4.477, 1.068, 3.616], [1.219, 2.293, 1.279], [10.036, 4.349, 0.873], [2.619, 3.387, 5.112]], "Sn": [[0.251, 3.048, 10.346], [6.041, 2.023, 2.818], [3.646, 10.121, 6.989], [2.944, 10.478, 0.18], [5.275, 7.288, 3.422], [9.098, 4.601, 7.111], [4.071, 1.92, 8.932], [5.918, 4.528, 8.774], [0.781, 10.291, 5.592], [7.201, 9.119, 5.503]], "Zn": [[8.112, 1.346, 0.539], [6.713, 9.661, 8.342], [7.812, 1.715, 8.639], [7.871, 2.095, 5.454], [7.836, 7.014, 9.564], [4.183, 2.204, 5.22], [0.575, 0.617, 1.842]]}}, "structure_relaxed_by_dft": {"cubic_cell_side_angstrom": 10.683, "positions_angstrom": {"Al": [[9.607, 8.416, 7.529], [3.639, 7.5, 0.893], [4.529, 7.47, 8.662], [10.217, 8.625, 0.09], [3.529, 10.291, 3.603], [2.929, 4.983, 4.342], [0.202, 6.044, 8.945], [1.316, 8.667, 2.703], [3.147, 5.223, 9.315], [2.088, 7.063, 6.852]], "In": [[8.551, 7.491, 2.473], [0.177, 0.273, 8.588], [6.509, 9.377, 0.597], [0.468, 2.665, 4.567], [8.832, 10.615, 3.294], [10.64, 6.574, 4.944], [1.59, 3.267, 7.22], [6.026, 4.814, 1.188], [8.866, 4.214, 2.576], [6.63, 5.185, 5.076], [3.009, 3.375, 1.309], [0.863, 5.79, 1.411]], "O": [[4.515, 4.386, 10.351], [10.452, 8.615, 1.877], [4.61, 5.826, 8.09], [3.311, 3.683, 8.275], [0.715, 1.583, 6.323], [8.385, 8.107, 0.388], [2.101, 6.215, 5.299], [4.794, 3.484, 2.291], [6.653, 8.427, 2.481], [7.254, 5.614, 2.832], [6.237, 2.979, 4.671], [3.405, 6.985, 9.955], [4.816, 6.485, 1.638], [9.798, 10.057, 6.689], [3.514, 8.07, 7.31], [9.486, 1.73, 9.726], [8.586, 2.595, 7.109], [8.766, 8.688, 4.25], [9.272, 6.489, 8.239], [1.883, 4.564, 10.543], [2.188, 7.416, 1.847], [6.317, 7.352, 5.101], [9.151, 2.747, 3.974], [1.05, 10.057, 10.552], [5.633, 9.851, 6.666], [4.627, 5.517, 4.323], [9.415, 0.306, 1.412], [7.856, 8.462, 7.234], [3.763, 1.598, 0.261], [7.151, 5.253, 10.112], [0.179, 4.332, 6.012], [6.78, 0.439, 1.876], [7.117, 0.15, 9.745], [5.975, 2.52, 8.807], [2.762, 10.526, 5.152], [6.015, 8.097, 9.388], [2.268, 10.21, 2.298], [0.903, 8.563, 4.392], [8.724, 5.618, 5.374], [3.966, 1.446, 6.964], [3.903, 10.523, 9.033], [4.312, 9.147, 0.793], [0.165, 0.592, 3.863], [7.369, 3.022, 1.562], [1.483, 1.938, 9.039], [7.021, 4.803, 7.14], [7.406, 0.329, 4.75], [9.851, 9.15, 9.118], [0.353, 7.565, 6.81], [10.081, 6.044, 2.973], [1.826, 5.913, 8.187], [3.992, 8.664, 3.729], [0.227, 6.972, 10.422], [2.088, 4.665, 2.798], [1.665, 9.954, 7.425], [10.481, 4.281, 8.689], [4.463, 1.069, 3.616], [1.2, 2.282, 1.277], [10.007, 4.341, 0.862], [2.63, 3.377, 5.113]], "Sn": [[0.259, 3.052, 10.309], [6.026, 2.015, 2.816], [3.628, 10.114, 6.971], [2.946, 10.446, 0.185], [5.265, 7.271, 3.416], [9.088, 4.587, 7.091], [4.033, 1.925, 8.926], [5.906, 4.508, 8.754], [0.761, 10.275, 5.58], [7.182, 9.106, 5.488]], "Zn": [[8.084, 1.357, 0.537], [6.696, 9.646, 8.32], [7.788, 1.7, 8.616], [7.864, 2.089, 5.445], [7.816, 6.993, 9.546], [4.233, 2.234, 5.227], [0.56, 0.584, 1.79]]}}, "run_times": ["r²SCAN response to a field in our DFT code, 4 runs (96 to 104 atoms): 23 to 27 s each on one H100."]}